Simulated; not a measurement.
{"formula": "Ag5Al4", "space_group": "I4/mmm", "property": "relaxed structure and formation energy", "method": {"name": "r²SCAN", "program": "dft", "known_error": "On alloys and other crystals with few anions or none in our tests, it missed measured formation enthalpies by 0.05 eV per atom and volumes by 1.5% on average. Its competing phases and elements may have used any of our builds. Put on one zero, their energies agreed within 0.13 meV per atom in nine of ten, but about one magnetic run in fifty ended in another state."}, "notes": ["The hull is built from a list of measured and predicted phases of these elements, in the same method. Most of those were relaxed by a learned potential and then loosely by DFT, which in a few left the potential's cell as it was.", "In our tests the cohesive energies of 22 transition metals missed by 0.4 eV per atom on average, and a compound carries its elements' errors in proportion.", "The states at the Fermi level are averaged over about 0.1 eV.", "A label such as Ag1 counts that element's sites, in the structure's order.", "The formation energy is relative to fcc Ag and fcc Al."], "values": {"formation_energy_eV_per_atom": 0.007, "energy_above_hull_meV_per_atom": 55, "cohesive_energy_eV_per_atom": 3.18, "band_gap_eV": 0.0, "states_at_fermi_level_per_eV_per_atom": 0.33, "unenhanced_sommerfeld_coefficient_mJ_per_K2_per_mol_of_atoms": 0.77, "density_g_per_cm3": 7.28, "volume_Å3_per_atom": 16.4, "magnetic_order": "none", "dimensions_of_bonding": 3, "is_polar": false, "nearest_neighbours_Å": {"Ag–Al": 2.79}, "neighbours": {"Ag1": "8 Al at 2.81 Å and 4 Ag at 2.85 Å [cuboctahedron]", "Ag2": "6 Al (4 at 2.79 and 2 at 2.93 Å) and 6 Ag (1 at 2.85, 4 at 2.90 and 1 at 3.06 Å) [cuboctahedron]", "Al": "8 Ag (4 at 2.79, 2 at 2.81 and 2 at 2.93 Å) and 4 Al (2 at 2.84 and 2 at 2.90 Å) [cuboctahedron]"}, "lowest_mixture_of_other_formulas": [{"formula": "AgAl", "space_group": "Pmmn", "share_of_atoms": 0.778, "formation_energy_eV_per_atom": -0.043, "structure_is_from": "Alexandria"}, {"formula": "Ag3Al", "space_group": "R3", "share_of_atoms": 0.222, "formation_energy_eV_per_atom": -0.064, "structure_is_from": "the Materials Project"}], "energy_above_that_mixture_meV_per_atom": 55}, "structure": {"cell": {"a": 8.754, "c": 3.851}, "sites": [["Ag", "2a", 0, 0, 0], ["Ag", "8i", 0.3251, 0, 0], ["Al", "8h", 0.3346, 0.3346, 0]], "relaxed_in": "r²SCAN", "before_relaxation": {"source": "a calculated one from the Alexandria database", "space_group": "Immm", "cell": {"a": 3.565, "b": 8.696, "c": 9.927}, "sites": [["Ag", "2a", 0, 0, 0], ["Ag", "4g", 0, 0.3344, 0], ["Ag", "4i", 0, 0, 0.3105], ["Al", "8l", 0, 0.3269, 0.3409]]}}, "notes_on_the_results": {"notes": ["DFT reaches this structure both by itself and after a learned potential has taken the relaxation's first steps. No distortion of lower symmetry was looked for, except any that an order of spins or orbitals brings, so the crystal may be unstable against one.", "The crystal's relaxation began in space group Immm with 9 atoms in the primitive cell, and ended within 0.03 Å of the higher symmetry of space group I4/mmm.", "Another structure of this formula, one from Alexandria in space group P-1, lies 33 meV per atom below the crystal. That structure has a formation energy of −0.026 eV per atom and 16.4 Å³ per atom, and is listed with 9 atoms in its primitive cell. On its own mesh of k-points, that structure's gap is zero in r²SCAN.", "No lower state came from starting with parallel spins."]}, "run_times": {"relaxation_and_ground_state": ["The learned potential PET-MAD, first guess at the structure, which DFT may not use (9 atoms): 12 s on 4 vCPUs (Intel Xeon).", "r²SCAN single point, 10 runs (9 atoms): from 9 s (288 k-points, light settings) to 22 s (288 k-points, spin-polarised, light settings) on 4 vCPUs (Intel Xeon), summing to 2.7 min.", "r²SCAN relaxation, 5 runs (9 atoms): from 10 s to 31 s (both of those: 640 k-points, 8 steps) on 16 vCPUs, summing to 98 s.", "r²SCAN relaxation (9 atoms, 96 k-points, 5 steps): 13 s on 4 vCPUs (Intel Xeon).", "r²SCAN single point with band energies (9 atoms, 320 k-points, bands at 231 k-points): 10 s on 16 vCPUs (Intel Xeon).", "Together these used 41 vCPU-minutes."]}}